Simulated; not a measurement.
{"material": "amorphous Zn₅₁Ge₃₀W₁₉ oxide", "nominal_atomic_percent": {"Ge": 11.19, "O": 62.69, "W": 7.09, "Zn": 19.03}, "how_its_cells_were_made": "The learned potential PET-MAD-S 1.6 cooled 6 melts of about 99 atoms (starting temperature 3000 to 3400 K) at 65 to 75 K/ps, with its pressure corrected to DFT's, to 45% of their starting temperature, and then to 300 K in a few ps. VASP, in r²SCAN+rVV10 without spin, then relaxed each glass's atoms and volume at 0 K. Springs kept the hot anions from pairing. So fast a quench leaves more disorder than a real glass has, and the composition may really crystallise or unmix.", "cell": "Number 2 of 6. One cell's values scatter about the glass's.", "atoms_in_the_cell": {"Ge": 11, "O": 62, "W": 7, "Zn": 19}, "structure": {"method": "A learned potential's quench, last relaxed in r²SCAN+rVV10 by our DFT code.", "cubic_cell_side_angstrom": 10.917, "positions_angstrom": {"Ge": [[5.51, 0.46, 1.38], [3.58, 10.37, 6.63], [7.35, 4.92, 0.96], [5.25, 8.6, 4.62], [1.27, 3.66, 4.06], [8.44, 10.74, 9.12], [7.34, 3.86, 9.04], [4.03, 1.65, 3.99], [9.9, 3.53, 2.22], [10.73, 0.65, 3.95], [9.21, 1.36, 6.41]], "O": [[4.01, 5.31, 4.64], [4.13, 0.93, 2.38], [3.57, 0.38, 5.09], [6.04, 9.9, 3.84], [2.04, 9.59, 6.27], [2.64, 2.66, 3.52], [6.53, 2.65, 8.04], [5.24, 1.31, 10.79], [5.21, 9.72, 0.9], [6.62, 3.89, 10.65], [9.06, 3.56, 9.2], [7.51, 7.86, 7.37], [3.23, 3.36, 6.6], [5.26, 7.28, 1.76], [0.09, 2.35, 4.26], [3.82, 5.48, 10.39], [7.67, 1.07, 5.67], [6.4, 4.51, 2.37], [8.68, 0.83, 10.51], [8.7, 3.21, 3.45], [7.4, 6.61, 0.5], [9.66, 6.81, 9.55], [2.17, 0.49, 0.41], [9.05, 4.5, 1.03], [1.28, 9.73, 9.13], [7.0, 0.97, 2.07], [0.48, 4.38, 2.64], [5.64, 7.92, 9.72], [1.55, 1.23, 7.06], [2.34, 8.53, 0.7], [3.63, 8.48, 3.89], [10.49, 8.5, 7.15], [4.07, 10.89, 8.17], [10.34, 0.18, 5.62], [4.68, 5.68, 7.25], [0.97, 5.44, 10.69], [10.64, 9.79, 0.59], [9.5, 3.07, 6.45], [8.73, 8.66, 4.34], [6.8, 10.69, 8.57], [9.28, 0.15, 3.15], [1.17, 4.19, 7.92], [0.83, 2.09, 9.5], [4.86, 9.11, 6.35], [9.92, 7.53, 1.94], [1.24, 0.06, 3.15], [9.48, 5.93, 7.04], [9.58, 0.58, 7.97], [7.74, 9.13, 0.88], [2.62, 5.94, 2.07], [3.54, 2.59, 9.02], [6.98, 5.48, 8.51], [10.53, 2.12, 1.36], [1.42, 4.83, 5.26], [0.66, 8.12, 4.31], [6.11, 7.12, 4.86], [5.48, 2.48, 4.4], [9.55, 5.93, 4.27], [2.49, 3.22, 0.89], [8.97, 9.1, 9.29], [2.28, 6.54, 6.88], [6.96, 4.55, 5.48]], "W": [[9.94, 7.56, 3.7], [1.39, 9.84, 10.89], [2.45, 5.04, 0.55], [9.22, 7.46, 7.96], [3.23, 5.14, 6.21], [6.21, 8.16, 0.54], [1.93, 2.58, 8.17]], "Zn": [[8.84, 4.34, 5.1], [6.48, 2.75, 6.09], [6.59, 6.13, 6.6], [6.9, 2.67, 3.03], [3.37, 7.69, 2.17], [1.53, 1.71, 1.86], [8.73, 0.05, 1.33], [0.49, 10.43, 7.39], [10.01, 2.3, 10.34], [5.86, 5.4, 3.97], [1.15, 7.78, 6.2], [2.17, 9.68, 4.21], [3.48, 1.94, 10.81], [7.76, 10.51, 4.27], [10.21, 4.33, 7.86], [6.02, 9.03, 8.01], [5.42, 1.21, 8.82], [5.15, 5.95, 9.13], [9.36, 8.03, 0.15]]}}, "density": {"method": "The volume that VASP's r²SCAN+rVV10 gave after the learned potential's quench.", "known_error": "It was 4% from the measured density (root mean square) in 45 oxide glasses and dense films.", "g_per_cm3": 5.51}, "thermal_conductivity": {"method": "Calculated by the harmonic theory of Allen and Feldman, in r²SCAN+rVV10 without spin, by our plane-wave PAW DFT code. That relaxed the cell's atoms again at its volume, to 0.003 eV/Å, and found its force constants by perturbation theory, at 500 eV and Γ. They were interpolated to 4×4×4 wavevectors, with the long-ranged forces of the Born charges. A mode's diffusivity sums its couplings to the others by the heat flux, and we gave that sum's delta function a Gaussian's standard deviation of 0.98 meV, which is four spacings of the lower half of the modes. The modes have Bose–Einstein statistics, and the structure is frozen at every temperature. Anharmonicity, the long free paths of sound waves, any electrons' heat and a film's interfaces are left out.", "known_error": "It usually reads low, and it failed its check on films. For about 55 bulk oxide glasses at room temperature, it gave a median 0.8 of the measured value, and 0.65 to 1.1 for eight in ten. About a quarter of those were measured as diffusivities, which we multiplied by our own heat capacities. For 19 oxide and nitride films the median was 0.8 too, but that range was 0.5 to 1.6, and it predicted the changes between one laboratory's films no better than assuming none. In–Zn and In–Ga–Zn oxides read 0.45 to 0.75, and no oxide of Hf or Zr could be checked. Other temperatures are nearly unchecked, and the cold values can be much lower still, as Si₃N₄'s was at 100 K.", "at_300_k_w_per_m_k": 0.627, "along_x_y_and_z_at_300_k_w_per_m_k": [0.62, 0.601, 0.661], "by_temperature_w_per_m_k": {"100 K": 0.399, "150 K": 0.498, "200 K": 0.558, "250 K": 0.598, "300 K": 0.627, "400 K": 0.666, "500 K": 0.688, "600 K": 0.702}}, "dielectric_response": {"method": "Perturbation theory in r²SCAN+rVV10 by our DFT code, on a shifted 2×2×2 mesh, with the ions' part from the harmonic modes at Γ. One soft mode can dominate that part in a cell.", "known_error": "These weren't themselves checked against measurements. In 356 oxide cells both constants were a median 2% above those of a method in VASP, whose static constant erred by about 25% against measured oxides. That one was 1.6 to 1.8 times too high for five of nine films with much La or Zr, and only 0.4 to 0.6 of the four highest measured constants, those of Nb₂O₅, SrTa₂O₆, LaLuO₃ and a bismuth borate.", "electronic_dielectric_constant": 3.53, "static_dielectric_constant": 10.9, "mean_born_charges_e": {"Ge": 3.4, "O": -1.85, "W": 4.63, "Zn": 2.35}}, "run_times": ["r²SCAN+rVV10 relaxation, perturbation theory with a field and Allen–Feldman sums in our DFT code (99 atoms): 659 s on 16 vCPUs (AMD EPYC)."]}